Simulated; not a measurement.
{"formula": "Y3CoGa", "space_group": "C2/m", "property": "magnetic ground state among collinear orders", "method": {"name": "r²SCAN", "program": "dft", "known_error": "On metals of V to Ni other than oxides and halides in our tests, it told rightly whether a magnet has a net moment or is an antiferromagnet in 82 of 96, made strong magnets' net moments 14% too large on average, and gave moments to 13 of 22 that have no magnetic order. Its competing phases and elements may have used any of our builds. Put on one zero, their energies agreed within 0.13 meV per atom in nine of ten, but about one magnetic run in fifty ended in another state."}, "notes": ["The moments are spins alone, and a site's is that within a sphere whose radius is about 0.4 of its atom's shortest bond.", "A label such as Y1 counts that element's sites, in the structure's order.", "r²SCAN puts the magnetic metals Cr, Fe and Co too low in energy beside many of their compounds, so one that has been made can seem unstable, most of all where that element is among its competing phases.", "Plain r²SCAN's moments in the antiferromagnetic metals that we tested were about right where the measured ones are large, but 1 to 2 μB too high where those are about 2 μB or less. Plain r²SCAN also gives moments, small or large, to many metals that have no magnetic order."], "caution": "Some of these results are doubtful; see the notes after them.", "structure": {"cell": {"a": 10.065, "b": 6.299, "c": 8.437, "beta": 114.98}, "sites": [["Y", "4i", 0.0087, 0, 0.2286], ["Y", "4i", 0.2997, 0, 0.6634], ["Y", "4i", 0.3128, 0, 0.1432], ["Co", "4g", 0, 0.3213, 0], ["Ga", "4h", 0, 0.2951, 0.5]], "relaxed_in": "r²SCAN", "starting_structure": "a calculated one from the Alexandria database"}, "values": {"magnetic_order": "antiferromagnetic", "kind_of_order_is_decided_in_this_method": true, "net_moment_μB_per_formula_unit": 0.0, "site_moments_μB": {"Y1": [0.08, -0.08], "Y2": [0.07, -0.07], "Y3": [0.1, -0.1], "Co": [1.14, -1.14]}, "list_of_orders": [{"order": "the ground state's order (spins opposed in none of the Co–Co pairs at 2.26 Å, none at 4.05 Å, none at 5.12 Å and all at 7.84 Å)", "energy_meV_per_magnetic_atom": -12.5}, {"order": "spins opposed in none of the Co–Co pairs at 2.26 Å, none at 4.05 Å, all at 5.12 Å and none at 7.84 Å", "energy_meV_per_magnetic_atom": -5.5}, {"order": "spins opposed in none of the Co–Co pairs at 2.26 Å, none at 4.05 Å, all at 5.12 Å and all at 7.84 Å", "energy_meV_per_magnetic_atom": -3.9}, {"order": "parallel spins on Co", "energy_meV_per_magnetic_atom": 0}, {"order": "spins opposed in all of the Co–Co pairs at 2.26 Å, all at 4.05 Å, all at 5.12 Å and all at 7.84 Å (0.8 μB on Co)", "energy_meV_per_magnetic_atom": 39}]}, "ground_state": {"method": "r²SCAN", "program": "dft", "energy_above_hull_meV_per_atom": 93}, "notes_on_the_results": {"notes": ["By their coarse meshes of k-points, the list's energies can be several meV off.", "Spins are parallel out to 7.38 Å, and opposed in all of the Co–Co pairs at 7.84 Å and in all at 8.40 Å. The spins form alternating (001) layers, 7.6 Å apart.", "This is the lowest state found from 11 collinear starts. The list's distances and energies, per Co, are from rougher runs with fewer k-points, on the structure relaxed from parallel spins. With the two compared states relaxed and with the full k-points, this state lies 13.2 meV per Co below the state whose large Co spins are parallel. The list leaves out further states, from +27 up."]}}